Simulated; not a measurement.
{"formula": "Li13In3", "space_group": "Fd-3m", "property": "relaxed structure and formation energy", "method": {"name": "r²SCAN", "program": "dft", "known_error": "On alloys and other crystals with few anions or none in our tests, it missed measured formation enthalpies by 0.05 eV per atom and volumes by 1.5% on average. Its competing phases and elements may have used one too. Put on one zero, their energies agreed within 0.13 meV per atom in nine of ten, but about one magnetic run in fifty ended in another state."}, "notes": ["A learned potential took the relaxation's first steps, and DFT finished it. No distortion of lower symmetry was looked for, except any that an order of spins or orbitals brings, so the crystal may be unstable against one.", "The hull is built from a list of measured and predicted phases of these elements, in the same method. Most of those were relaxed by a learned potential and then loosely by DFT, which in a few left the potential's cell as it was.", "The states at the Fermi level are averaged over about 0.1 eV.", "A label such as Li1 counts that element's sites, in the structure's order.", "The formation energy is relative to bcc Li and tetragonal In.", "Our list of phases has no other structure of this formula, so none was compared."], "structure": {"origin_choice": 2, "cell": {"a": 13.284}, "sites": [["Li", "8a", 0.125, 0.125, 0.125], ["Li", "16d", 0.5, 0.5, 0.5], ["Li", "32e", 0.2442, 0.2442, 0.2442], ["Li", "48f", 0.3778, 0.125, 0.125], ["In", "8b", 0.375, 0.375, 0.375], ["In", "16c", 0, 0, 0]], "relaxed_in": "r²SCAN", "before_relaxation": {"source": "a calculated one from the Materials Project", "space_group": "Fd-3m", "origin_choice": 2, "cell": {"a": 13.216}, "sites": [["Li", "8a", 0.125, 0.125, 0.125], ["Li", "16d", 0.5, 0.5, 0.5], ["Li", "32e", 0.2443, 0.2443, 0.2443], ["Li", "48f", 0.3782, 0.125, 0.125], ["In", "8b", 0.375, 0.375, 0.375], ["In", "16c", 0, 0, 0]]}}, "values": {"formation_energy_eV_per_atom": -0.245, "energy_above_hull_meV_per_atom": 0, "cohesive_energy_eV_per_atom": 1.98, "band_gap_eV": 0.0, "states_at_fermi_level_per_eV_per_atom": 0.15, "unenhanced_sommerfeld_coefficient_mJ_per_K2_per_mol_of_atoms": 0.35, "density_g_per_cm3": 2.46, "volume_Å3_per_atom": 18.31, "magnetic_order": "none", "dimensions_of_bonding": 3, "is_polar": false, "nearest_neighbours_Å": {"Li–Li": 2.74, "Li–In": 2.88}, "neighbours": {"Li1": "4 Li at 2.74 Å and 4 In at 2.88 Å", "Li2": "6 Li at 2.85 Å and 2 In at 2.88 Å", "Li3": "7 Li (1 at 2.74, 3 at 2.86 and 3 at 2.90 Å) and 4 In (1 at 3.01 and 3 at 3.25 Å)", "Li4": "11 Li (6 at 2.85 to 2.90 and 5 at 3.32 to 3.36 Å) and 3 In (2 at 2.90 and 1 at 3.28 Å)", "In1": "14 Li (4 at 2.88, 4 at 3.01 and 6 at 3.28 Å)", "In2": "14 Li (2 at 2.88, 6 at 2.90 and 6 at 3.25 Å)"}, "lowest_mixture_of_other_formulas": [{"formula": "Li4In", "space_group": "R-3m", "share_of_atoms": 0.625, "formation_energy_eV_per_atom": -0.249, "structure_is_from": "Alexandria"}, {"formula": "Li5In", "space_group": "C2/m", "share_of_atoms": 0.375, "formation_energy_eV_per_atom": -0.217, "structure_is_from": "Alexandria"}], "energy_above_that_mixture_meV_per_atom": -8}, "notes_on_the_results": {"notes": ["The relaxed crystal is itself among the listed phases, one from the Materials Project, and the Materials Project or the COD lists a sample in its space group.", "No moments survive from a start with parallel spins."]}, "run_times": {"relaxation_and_ground_state": ["The learned potential PET-MAD, first guess at the structure, which DFT may not use (32 atoms): 9 s on 4 vCPUs (AMD EPYC).", "r²SCAN single point, 2 runs (32 atoms): 12 s (4×4×4 k-mesh, light settings) and 22 s (16 k-points, spin-polarised) on 4 vCPUs (AMD EPYC).", "r²SCAN single point, 2 runs (32 atoms): 11 s (6×6×6 k-mesh) and 11 s (4×4×4 k-mesh, spin-polarised, light settings) on 16 vCPUs (AMD EPYC).", "r²SCAN relaxation (32 atoms, 4×4×4 k-mesh, 3 steps): 7 s on 16 vCPUs (AMD EPYC).", "r²SCAN single point with band energies (32 atoms, 5×5×5 k-mesh, bands at 32 k-points): 30 s on 16 vCPUs (AMD EPYC).", "Together these used 19 vCPU-minutes."]}}